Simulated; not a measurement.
{"formula": "CsNa2NpO5", "space_group": "Immm", "property": "effective masses", "method": {"name": "r²SCAN without spin–orbit coupling or phonons, as the bare bands' conductivity masses, averaged over each edge's carriers at 300 K", "program": "The DFT code and BoltzTraP2 26.3.1"}, "notes": ["A carrier's mass is the harmonic mean over directions.", "The distance to the next band is the least at one k-point, among the states within 0.1 eV of the edge.", "A density-of-states mass gives the effective density of states at 300 K, and can lie under the conductivity mass where a band isn't parabolic.", "Values are capped at 50 mₑ. A heavier mass is only rough, and the interpolation's noise can make it far too light.", "In reality an actinide's 5f bands are much changed by spin–orbit coupling and by correlation, which are left out, so the figures for any edge that is made of them are only a rough guide.", "Coordinates of k are in the reciprocal axes of the conventional cell.", "The remaining notes are on the crystal's structure and ground state.", "Where empty 5f levels set the gap, that in r²SCAN can be far narrower than a hybrid functional's, and we haven't tested it against measurement.", "With spin–orbit coupling a gap in r²SCAN is usually too narrow, so it needn't be nearer the real one than the gap without."], "caution": "Some of these results are doubtful; see the notes after them.", "values": {"electron_mass_mₑ": "over 50", "electron_masses_by_direction_mₑ": {"along b": "over 50", "along a": "over 50", "along c": "over 50"}, "electron_density_of_states_mass_mₑ": 36, "effective_density_of_conduction_states_at_300_K_per_cm3": 5.4e+21, "conduction_bottom_at": "zone-boundary point k = (0.5, 0, 0.5)", "distance_to_the_next_conduction_band_eV": 0.67, "hole_mass_mₑ": 2.0, "hole_masses_by_direction_mₑ": {"along b": 1.3, "along c": 2.5, "along a": 2.7}, "hole_density_of_states_mass_mₑ": 2.0, "effective_density_of_valence_states_at_300_K_per_cm3": 6.9e+19, "valence_top_at": "Γ", "distance_to_the_next_valence_band_eV": 0.27}, "structure": {"cell": {"a": 4.429, "b": 6.319, "c": 10.522}, "sites": [["Cs", "2a", 0, 0, 0], ["Na", "4j", 0.5, 0, 0.2731], ["Np", "2c", 0.5, 0.5, 0], ["O", "2d", 0.5, 0, 0.5], ["O", "8l", 0, 0.2118, 0.3676]], "relaxed_in": "r²SCAN", "starting_structure": "a calculated one from the Alexandria database"}, "ground_state": {"method": "r²SCAN", "program": "dft", "energy_above_hull_meV_per_atom": 30, "magnetic_order": "none"}, "notes_on_the_results": {"notes": ["Electrons, whose edge lies at the zone-boundary point k = (0.5, 0, 0.5): 58 mₑ along b, 99 along a and over 100000 along c, with a harmonic mean of 110. Their density-of-states mass, with all bands and valleys, is 35.7 mₑ. At the edge's own wavevector, the next band lies 0.67 eV higher. Among the states within 0.1 eV of the edge, that vertical distance is no smaller.", "The gap of these bands, 1.21 eV, is well under HSE06's with spin–orbit coupling, 2.49, so their edges may be other states than the real ones, or have other shapes."], "on_the_method": {"known_error": "We have no test on bands as narrow as its electrons', whose masses depend strongly on the functional, and whose real carriers often hop as small polarons."}}, "run_times": {"this_property": ["r²SCAN single point with band energies, 3 runs (9 atoms, 72 k-points): from 11 s (bands at 77 k-points) to 15 s (bands at 55 k-points) on 4 vCPUs (Intel Xeon), summing to 40 s.", "r²SCAN single point with band energies, 2 runs (9 atoms, 72 k-points, bands at 320 k-points): 6 to 20 s each on 16 vCPUs.", "BoltzTraP2, band interpolation and Boltzmann transport (9 atoms, 4 bands, 217 irreducible k-points): 6 s on 4 vCPUs (Intel Xeon).", "Together these used 10 vCPU-minutes."]}}